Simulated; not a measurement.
{"formula": "SrCuCoF6", "space_group": "C2", "property": "magnetic ordering temperature, exchange couplings and magnons", "method": {"name": "r²SCAN+U (U = 2.3 eV on Co) fit to collinear orders' energies, with a classical Monte Carlo", "program": "The DFT code and UppASD 6.0.2", "known_error": "On oxides and fluorides with a U it was mostly too low, and came within a quarter of the measured ordering temperature for 7 of 9 in our first test but only 1 of 11 in a second, where it gave 0.1 to 2 times the measured one, and it was far too high for a ferromagnetic iodide."}, "notes": ["The couplings are from the energies of collinear orders, with the relaxed crystal held. 13 runs were made, in cells of up to 36 atoms. The k-meshes have 24 to 36 points.", "The Curie–Weiss temperature is much rougher than an ordering temperature, and can have the wrong sign where couplings compete.", "With a U the couplings and magnons may still be too strong. Classical spins order too low, which can hide that in the temperature.", "The remaining notes are on the crystal's structure and ground state.", "r²SCAN+U can choose the wrong magnetic order, or give one to a crystal that really has none."], "caution": "Some of these results are doubtful; see the notes after them.", "structure": {"cell": {"a": 5.507, "b": 8.934, "c": 5.215, "beta": 92.59}, "sites": [["Sr", "2a", 0, 0, 0], ["Cu", "2b", 0, 0.3243, 0.5], ["Co", "2b", 0, 0.6647, 0.5], ["F", "4c", 0.1437, 0.4845, 0.7025], ["F", "4c", 0.1693, 0.8066, 0.7412], ["F", "4c", 0.178, 0.1738, 0.6942]], "relaxed_in": "r²SCAN+U (U = 2.3 eV on Co)", "starting_structure": "a calculated one from the Alexandria database"}, "values": {"neel_temperature_K": null}, "ground_state": {"method": "r²SCAN+U", "program": "dft", "energy_above_hull_meV_per_atom": 47, "magnetic_order": "antiferromagnetic"}, "notes_on_the_results": {"notes": ["This fit gave KCuF₃ five times its measured temperature, so with spins on Cu none of the figures below is given as a value.", "They are fitted to E = −Σ J e·e over pairs of unit vectors, so a positive J favours parallel spins. There are 7 couplings, out to 5.5 Å, which take in those of longer bonds. Of the couplings, 4 are too small to tell from none, and taken as none. The fit misses the energies by 0.01 meV per spin, where those energies span 3.3 meV per spin. The spins are Cu 1.0 and Co 3.0 μB, by the orders' net moments.", "The chief couplings in meV, each with the first atom's number of such neighbours and how their spins lie: Cu–Co −1.16 (1 at 3.04 Å, opposed), +1.04 (2 at 3.10 Å, parallel); Cu–Cu +0.04 (4 at 5.25 Å, opposed).", "All of one atom's couplings add up to: Cu +3.09, Co +3.23 meV. In such a sum each counts as positive where it favours this order. In the model, parallel spins lie 1.1 meV per spin above this order, with the structure held.", "In the model this order is stable against every small turn, so no spiral, canting or other order lies lower.", "In a classical Monte Carlo (UppASD) it orders at 4.1 K, against 12 K in mean field. In one direction its order has next to no stiffness, since its layers or chains are hardly coupled or since couplings cancel, and a lone layer or chain of such spins never quite orders. So the Monte Carlo's figure is only an estimate: the temperature at which the order spreads across the finite sample that was simulated, or across one of its layers. Whether and where the real crystal orders would depend on its anisotropy and on quantum fluctuations, which are left out. The Curie–Weiss temperature is +2.2 K.", "Magnons, by UppASD's linear spin-wave theory without anisotropy: their band is 7.1 meV wide, and long waves travel at 0.59 km/s in the fastest direction. The long waves' speed in the slowest direction couldn't be settled.", "With the same couplings, quantum spins that all had one S would have mean-field and Curie–Weiss temperatures (S + 1)/S times as large as these classical ones. But the model's moments differ in size, and if the real spins do too, no such factor holds.", "The remaining notes are on the crystal's structure and ground state.", "The crystal's relaxation began in space group P312 with 9 atoms in the primitive cell, and didn't keep that symmetry.", "The crystal has moments on Cu, which has no U, and in our tests on such compounds the gap in r²SCAN+U was typically a third of HSE06's."]}, "run_times": {"this_property": ["r²SCAN+U single point, 5 runs (18 atoms, 36 k-points, spin-polarised): 41 to 60 s each on 4 vCPUs (AMD EPYC), summing to 4.0 min.", "r²SCAN+U single point, 8 runs (36 atoms, spin-polarised): from 20 s (24 k-points) to 65 s (3×3×3 k-mesh) on 16 vCPUs (AMD EPYC), summing to 5.1 min.", "UppASD, classical Heisenberg Monte Carlo temperature scan with the model's ground state and spin waves (4 spins and 10 couplings per cell, supercells of some thousands of spins): 44 s on 16 vCPUs (AMD EPYC).", "Together these used 1.8 vCPU-hours."]}}